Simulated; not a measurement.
{"formula": "Y3CuGa2", "space_group": "Pnma", "property": "relaxed structure and formation energy", "method": {"name": "r²SCAN", "program": "dft", "known_error": "On alloys and other crystals with few anions or none in our tests, it missed measured formation enthalpies by 0.05 eV per atom and volumes by 1.5% on average. Its competing phases and elements may have used any of our builds. Put on one zero, their energies agreed within 0.13 meV per atom in nine of ten, but about one magnetic run in fifty ended in another state."}, "notes": ["A learned potential took the relaxation's first steps, and DFT finished it. No distortion of lower symmetry was looked for, except any that an order of spins or orbitals brings, so the crystal may be unstable against one.", "The hull is built from a list of measured and predicted phases of these elements, in the same method. Most of those were relaxed by a learned potential and then loosely by DFT, which in a few left the potential's cell as it was.", "In our tests the cohesive energies of 22 transition metals missed by 0.4 eV per atom on average, and a compound carries its elements' errors in proportion.", "The states at the Fermi level are averaged over about 0.1 eV.", "A label such as Y1 counts that element's sites, in the structure's order.", "The formation energy is relative to hcp Y (ferromagnetic in r²SCAN, unlike the real metal; the moments lower that metal by about 40 meV per Y atom), fcc Cu and α-Ga.", "Our list of phases has no other structure of this formula, so none was compared."], "caution": "Some of these results are doubtful; see the notes after them.", "structure": {"cell": {"a": 11.717, "b": 4.223, "c": 11.319}, "sites": [["Y", "4c", 0.0539, 0.25, 0.1302], ["Y", "4c", 0.2181, 0.25, 0.803], ["Y", "4c", 0.3755, 0.25, 0.063], ["Cu", "4c", 0.1247, 0.25, 0.3809], ["Ga", "4c", 0.3095, 0.25, 0.5015], ["Ga", "4c", 0.4816, 0.25, 0.8179]], "relaxed_in": "r²SCAN", "before_relaxation": {"source": "a calculated one from the Alexandria database", "space_group": "Pnma", "cell": {"a": 11.702, "b": 4.315, "c": 11.173}, "sites": [["Y", "4c", 0.0521, 0.25, 0.1298], ["Y", "4c", 0.217, 0.25, 0.8059], ["Y", "4c", 0.3749, 0.25, 0.0666], ["Cu", "4c", 0.1255, 0.25, 0.3811], ["Ga", "4c", 0.3111, 0.25, 0.507], ["Ga", "4c", 0.4818, 0.25, 0.8175]]}}, "values": {"formation_energy_eV_per_atom": -0.565, "energy_above_hull_meV_per_atom": 25, "cohesive_energy_eV_per_atom": 4.22, "band_gap_eV": 0.0, "states_at_fermi_level_per_eV_per_atom": 0.67, "unenhanced_sommerfeld_coefficient_mJ_per_K2_per_mol_of_atoms": 1.57, "density_g_per_cm3": 5.57, "volume_Å3_per_atom": 23.33, "magnetic_order": "ferromagnetic", "kind_of_order_is_decided_in_this_method": false, "net_moment_μB_per_formula_unit": 0.81, "dimensions_of_bonding": 3, "is_polar": false, "nearest_neighbours_Å": {"Cu–Ga": 2.55, "Y–Cu": 2.94}, "neighbours": {"Y1": "1 Cu at 2.96 Å, 5 Ga (4 at 3.02 and 1 at 3.23 Å) and 7 Y (3 at 3.84, 2 at 3.90 and 2 at 3.93 Å)", "Y2": "2 Cu at 2.94 Å, 5 Ga (2 at 3.09, 2 at 3.10 and 1 at 3.58 Å) and 3 Y (1 at 3.47 and 2 at 3.61 Å)", "Y3": "3 Cu (2 at 2.95 and 1 at 2.99 Å), 5 Ga (2 at 3.01, 1 at 3.04 and 2 at 3.10 Å) and 3 Y (1 at 3.47 and 2 at 3.61 Å)", "Cu": "3 Ga (2 at 2.55 and 1 at 2.56 Å) and 6 Y at 2.94 to 2.99 Å", "Ga1": "1 Cu at 2.56 Å and 8 Y at 3.02 to 3.58 Å", "Ga2": "2 Cu at 2.55 Å (112° apart) and 7 Y at 3.01 to 3.09 Å"}, "lowest_mixture_of_other_formulas": [{"formula": "YGa", "space_group": "Cmcm", "share_of_atoms": 0.667, "formation_energy_eV_per_atom": -0.764, "structure_is_from": "the Materials Project"}, {"formula": "YCu", "space_group": "Pnma", "share_of_atoms": 0.333, "formation_energy_eV_per_atom": -0.242, "structure_is_from": "the Materials Project"}], "energy_above_that_mixture_meV_per_atom": 25}, "notes_on_the_results": {"notes": ["The relaxed crystal is itself among the listed phases, one from Alexandria.", "The magnetic order is undecided, since a rougher run with opposed spins, which are slight within the atomic spheres, ended near or below parallel spins and wasn't followed up. DFT often gives a metal weak moments that the real one lacks, so this one's may not be real."]}, "run_times": {"relaxation_and_ground_state": ["The learned potential PET-MAD, first guess at the structure, which DFT may not use (24 atoms): 10 s on 4 vCPUs (AMD EPYC).", "r²SCAN single point (24 atoms, 20 k-points, spin-polarised): 1.8 min on 4 vCPUs (Intel Xeon).", "r²SCAN single point, 13 runs: from 21 s (24 atoms, 72 k-points, light settings) to 2.4 min (48 atoms, 45 k-points, spin-polarised, light settings) on 16 vCPUs (Intel Xeon), summing to 12 min.", "r²SCAN relaxation, 2 runs (24 atoms, 84 k-points): 30 s (4 steps) and 98 s (spin-polarised, 7 steps) on 16 vCPUs (Intel Xeon).", "r²SCAN single point with band energies (24 atoms, 162 k-points, bands at 94 k-points, spin-polarised): 2.5 min on 16 vCPUs (Intel Xeon).", "Together these used 4.6 vCPU-hours."]}}